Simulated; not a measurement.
{"formula": "Rb3AcV2O8", "space_group": "P-3m1", "property": "band gap", "method": {"name": "HSE06, without phonons or spin–orbit coupling, but for the values that name the coupling", "program": "dft"}, "notes": ["The change that spin–orbit coupling makes to the gap is from HSE06 made self-consistent with it."], "values": {"band_gap_eV": 5.2, "gap_type": "direct", "valence_top_at": "Γ", "conduction_bottom_at": "Γ", "least_direct_gap_eV": 5.2, "band_gap_with_spin_orbit_eV": 5.12, "least_direct_gap_with_spin_orbit_eV": 5.12}, "structure": {"cell": {"a": 6.221, "c": 8.044}, "sites": [["Rb", "1a", 0, 0, 0], ["Rb", "2d", "1/3", "2/3", 0.3005], ["Ac", "1b", 0, 0, 0.5], ["V", "2d", "1/3", "2/3", 0.7616], ["O", "2d", "1/3", "2/3", 0.9666], ["O", "6i", 0.182, 0.818, 0.6872]], "relaxed_in": "r²SCAN", "starting_structure": "a calculated one from the Alexandria database"}, "ground_state": {"method": "r²SCAN", "program": "dft", "energy_above_hull_meV_per_atom": 0, "band_gap_eV": 4.02, "band_gap_with_spin_orbit_eV": 3.95, "magnetic_order": "none"}, "notes_on_the_results": {"notes": ["The valence bands are as high at M, to within 0.01 eV."], "on_the_method": {"known_error": "In our tests on 35 oxides of early transition metals to which it gave over 4 eV, HSE06's gap was always wider than the measured one, mostly an edge of absorption, by 1.0 eV on average."}}, "run_times": {"this_property": ["HSE06 single point with band energies, 2 runs (14 atoms, 18 k-points): 18 s (bands at 1 k-point) and 25 s (bands at 3 k-points) on 16 vCPUs (Intel Xeon).", "HSE06+SOC single point with band energies (14 atoms, 18 k-points, bands at 1 k-point): 4.8 min on 32 vCPUs (Intel Xeon).", "Together these used 2.8 vCPU-hours."]}}